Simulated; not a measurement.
{"property": "energy of a planar fault", "host": "Ru", "host_structure": "fcc", "fault": "coherent twin boundary on (1 1 1)", "condition": "−3% of normal strain", "series": ["The coherent twin boundary on (1 1 1) in fcc Ru, by normal strain"], "definition": "The energy is the excess over the perfect crystal, for each unit of the fault's area. A negative energy means that the faulted crystal lies below the perfect one. The strain lies along the normal, with the plane's lattice held. Every functional's energy is at r²SCAN's constant normal stress, and counts the work done against that, which is most of the strain's effect, so their agreement on it says little.", "method": "r²SCAN, with plane waves and PAW, in a periodic cell of 16 atoms with no vacuum, and two boundaries in its 34 Å. The stacking defines the structure, so none was searched for. The atoms and the cell relaxed along the normal, keeping the threefold symmetry. The plane waves faded out smoothly about a cutoff of 450 eV, with Gaussian smearing of 0.2 eV, and energies are taken to zero width. It was relaxed on 23×23×2 k-points, and its energy is on 41×41×4. The DFT code's search for lower electronic states ran on each final structure, on the coarser mesh, and included magnetic ones. PBEsol, RPBE and LDA repeated it as single points on r²SCAN's structures, at 360, 360 and 360 eV. The structures were scaled by 0.996 for PBEsol, 1.012 for RPBE and 0.990 for LDA, which brings the pure host to that functional's own volume. There is no spin–orbit coupling, and no vibration or temperature. Neighbours are listed out to 3.27 Å, or to 1.22 times the nearest one's distance if that is more.", "known_errors": "Against measured intrinsic faults in eight fcc metals, three of them from compilations, the median error was 7% (11 mJ/m²) in r²SCAN, 9% in PBEsol and 21% in RPBE. Other stackings weren't checked, nor any hcp metal but Co. Cells half as long again moved 14 faults' energies by 1.2 mJ/m² (0.5%) on average, and at most by 9 (2.5%). A metal's expansion is an estimate, corrected by the finer mesh's stress and a guessed stiffness, and can differ by 0.05 Å from its relaxed structure's. The effect of strain or of carriers hasn't been checked against measurements.", "fault_energy_mJ_per_m2": {"r2SCAN": -358, "PBEsol": -341, "RPBE": -328, "LDA": -345}, "agreement": "The methods agree on the sign. They span 30, or 9% of their mean size.", "at_the_fault_r2SCAN": {"energy_for_each_cell_of_the_plane_meV": -138.8, "area_of_that_cell_ang2": 6.21, "on_the_coarser_mesh_mJ_per_m2": -349, "expansion_along_the_normal_ang": -0.04, "layers_by_cubic_or_hexagonal_stacking": "cccchccccccchccc", "nearest_inequivalent_atoms": [{"element": "Ru", "height_ang": -4.23, "stacking": "cubic", "neighbours_ang": "3 Ru at 2.612, 3 Ru at 2.649, 6 Ru at 2.677", "bader_charge_e": -0.01}, {"element": "Ru", "height_ang": -2.08, "stacking": "cubic", "neighbours_ang": "3 Ru at 2.588, 3 Ru at 2.649, 6 Ru at 2.677", "bader_charge_e": 0.0}, {"element": "Ru", "height_ang": 0.0, "stacking": "hexagonal", "neighbours_ang": "6 Ru at 2.588, 6 Ru at 2.677", "bader_charge_e": 0.02}]}, "perfect_crystal_r2SCAN": {"space_group": "Fm-3m (225)", "unstrained_cell_to_which_the_indices_refer": {"a_ang": 3.786, "b_ang": 3.786, "c_ang": 3.786, "alpha": 90.0, "beta": 90.0, "gamma": 90.0}, "bulk_modulus_at_fixed_shape_and_sites_GPa": 332, "stress_xx_yy_zz_GPa_tension_positive": [-5.4, -5.4, -23.1], "atoms": [{"element": "Ru", "neighbours_ang": "6 Ru at 2.624, 6 Ru at 2.677", "bader_charge_e": 0.0}]}, "structure_r2SCAN": {"space_group": "P6_3/mmc (194)", "cell_ang": [[2.677, 0.0, 0.0], [1.338, 2.318, 0.0], [0.0, 0.0, 33.829]], "atoms_ang": ["Ru 0.000 0.000 0.043", "Ru 2.677 1.545 2.167", "Ru 1.338 0.773 4.273", "Ru 0.000 0.000 6.425", "Ru 2.677 1.545 8.500", "Ru 0.000 0.000 10.576", "Ru 1.338 0.773 12.728", "Ru 2.677 1.545 14.834", "Ru 0.000 0.000 16.958", "Ru 1.338 0.773 19.082", "Ru 2.677 1.545 21.187", "Ru 0.000 0.000 23.339", "Ru 1.338 0.773 25.415", "Ru 0.000 0.000 27.491", "Ru 2.677 1.545 29.643", "Ru 1.338 0.773 31.748"]}, "run_times": ["r²SCAN relaxation of the perfect crystal, in the DFT code (1 atoms): 14 s on 8 vCPUs (AMD EPYC).", "r²SCAN relaxation of a fault, with single points of it and of the perfect crystal, in the DFT code, in which at least one calculation stopped for want of memory (16 atoms): 1,545 s on 16 vCPUs (Intel Xeon 6975P-C).", "PBEsol search for the perfect crystal's volume, in the DFT code (1 atoms): 8 s on 8 vCPUs (AMD EPYC).", "PBEsol single points on r²SCAN's structures, in the DFT code (16 atoms): 309 s on 16 vCPUs (Intel Xeon 6975P-C).", "RPBE search for the perfect crystal's volume, in the DFT code (1 atoms): 7 s on 8 vCPUs (AMD EPYC).", "RPBE single points on r²SCAN's structures, in the DFT code (16 atoms): 411 s on 16 vCPUs (AMD EPYC 9755).", "LDA search for the perfect crystal's volume, in the DFT code (1 atoms): 4 s on 8 vCPUs (AMD EPYC).", "LDA single points on r²SCAN's structures, in the DFT code (16 atoms): 306 s on 16 vCPUs (AMD EPYC 9755)."]}